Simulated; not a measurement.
{"formula": "C11H14CuN4O7", "space_group": "P-1", "property": "Bader charges", "method": {"name": "r²SCAN+rVV10, with Bader's analysis of the density", "program": "our DFT code", "known_error": "In our tests on over 100 crystals, our DFT code's and VASP's mean charges of an element differed by 0.01 e in the median, and by about 0.3 e at most, in perchlorates, where our DFT code's match a calculation with all the electrons."}, "notes": ["Sites are numbered by element in the order of the structure's list, and are given only where an element's atoms differ by 0.05 e or more.", "A Bader charge is not an oxidation state: in a salt it's usually smaller, and in an alloy it also counts how the atoms share the space.", "Our own script averages the atoms' charges, and gives any maximum of the density on a bond between two like atoms of a non-metal or metalloid to those atoms.", "The remaining notes are on the crystal's structure and ground state.", "r²SCAN binds monovalent Cu in oxides too weakly against divalent Cu and the metal, by about 0.1 eV for each Cu atom in our test against measurement. So it makes Cu₂O unstable against CuO and Cu, though the real one is stable.", "Without a U, the gap in r²SCAN+rVV10 of a compound with moments on an open d shell can be several times too narrow.", "r²SCAN+rVV10 can choose the wrong magnetic order, or give one to a crystal that really has none."], "caution": "The crystal's structure or ground state is in some doubt; see the notes after the results.", "values": {"mean_charges_e": {"Cu": 1.16, "C": 0.66, "O": -1.25, "N": -1.32, "H": 0.4}, "charges_of_unlike_sites_e": {"C1": 1.76, "C2": 0.54, "C3": 0.49, "C4": 0.02, "C5": 1.75, "C6": 0.53, "C7": 0.02, "C8": 1.63, "C9": 0.01, "C10": -0.01, "C11": 0.56, "O1": -1.26, "O2": -1.27, "O3": -1.21, "O4": -1.22, "O5": -1.26, "O6": -1.27, "O7": -1.27, "H1": 0.18, "H2": 0.62, "H3": 0.63, "H4": 0.13, "H5": 0.11, "H6": 0.51, "H7": 0.62, "H8": 0.63, "H9": 0.62, "H10": 0.5, "H11": 0.12, "H12": 0.15, "H13": 0.13, "H14": 0.63}, "mean_basin_volumes_Å3": {"Cu": 10.5, "C": 8.3, "O": 17.2, "N": 13.2, "H": 3.6}}, "structure": {"cell": {"a": 7.403, "b": 9.576, "c": 11.001, "alpha": 108.44, "beta": 96.93, "gamma": 113.45}, "sites": [["Cu", "2i", 0.0293, 0.2565, 0.0406], ["C", "2i", 0.0578, 0.2817, 0.3034], ["C", "2i", 0.093, 0.6577, 0.7281], ["C", "2i", 0.1492, 0.1769, 0.8059], ["C", "2i", 0.2081, 0.6099, 0.6494], ["C", "2i", 0.2286, 0.6203, 0.0392], ["C", "2i", 0.2371, 0.6086, 0.9007], ["C", "2i", 0.2423, 0.1222, 0.7137], ["C", "2i", 0.2832, 0.0877, 0.9485], ["C", "2i", 0.3415, 0.5599, 0.7011], ["C", "2i", 0.3561, 0.5574, 0.8278], ["C", "2i", 0.3663, 0.057, 0.7503], ["O", "2i", 0.0989, 0.2718, 0.4117], ["O", "2i", 0.1279, 0.8155, 0.4176], ["O", "2i", 0.1246, 0.6915, 0.089], ["O", "2i", 0.1347, 0.2387, 0.2079], ["O", "2i", 0.3155, 0.5609, 0.0958], ["O", "2i", 0.3317, 0.6336, 0.3668], ["O", "2i", 0.3523, 0.1207, 0.4193], ["N", "2i", 0.1127, 0.6572, 0.8496], ["N", "2i", 0.1699, 0.1635, 0.9242], ["N", "2i", 0.2877, 0.0505, 0.0565], ["N", "2i", 0.3867, 0.0397, 0.8658], ["H", "2i", 0.0532, 0.2319, 0.785], ["H", "2i", 0.056, 0.7845, 0.4807], ["H", "2i", 0.194, 0.7434, 0.3931], ["H", "2i", 0.196, 0.6124, 0.5512], ["H", "2i", 0.2209, 0.133, 0.6188], ["H", "2i", 0.244, 0.1098, 0.1326], ["H", "2i", 0.258, 0.1661, 0.4061], ["H", "2i", 0.2686, 0.0115, 0.4201], ["H", "2i", 0.345, 0.6206, 0.2771], ["H", "2i", 0.4004, 0.0196, 0.082], ["H", "2i", 0.435, 0.5229, 0.6427], ["H", "2i", 0.4587, 0.5191, 0.8704], ["H", "2i", 0.4519, 0.0159, 0.6863], ["H", "2i", 0.4601, 0.7253, 0.4334]], "relaxed_in": "r²SCAN+rVV10", "starting_structure": "a measured one from the Crystallography Open Database"}, "ground_state": {"method": "r²SCAN+rVV10", "program": "our DFT code", "energy_above_hull_meV_per_atom": 161, "magnetic_order": "antiferromagnetic", "kind_of_order_is_decided_in_this_method": false}, "notes_on_the_results": {"notes": ["The remaining notes are on the crystal's structure and ground state.", "Its volume ends 8% smaller than in the measured structure from which it began. The calculation leaves out thermal and zero-point expansion.", "The magnetic order is undecided, since the lowest states are too close to rank with confidence."]}, "run_times": {"this_property": ["Our DFT code, r²SCAN+rVV10 single point with Bader charges (74 atoms, 60 k-points, spin-polarised): 2.9 min on 16 vCPUs (AMD EPYC)."]}}